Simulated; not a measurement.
{"series": "Rh(acac)(CO)2* → Rh(CO)2* + acac* (acac is acetylacetonate, C5H7O2) on Rh(211)", "what_changes": "the layer that covers the face", "about": "These values are gathered from the members' own records, and the series may have further members that aren't given here. A pair of members is compared in the methods that have both. The methods disagree on it if two put it in opposite orders, each by more than any stated margin, and it's otherwise too close to tell if one is within that margin. Signs are counted likewise. A percentage is null where the mean size is within the margin. Agreement between methods doesn't show that they're right.", "quantities": [{"quantity": "the top above the free molecule, in eV", "methods_and_checks": ["Plane-wave PAW DFT. rev-vdW-DF2 made the structures and vibrations, from starts that learned potentials proposed, and r²SCAN+rVV10, optB88-vdW and RPBE are single points on those structures. optB88-vdW is close kin to rev-vdW-DF2, so their agreement shows little. RPBE has no dispersion, so it binds large fragments too weakly, to the slab and to each other. A star marks what is adsorbed. Energies are electronic, with no zero-point energy unless they say so. PET-MAD ran with D3 dispersion. A covered cell keeps its whole layer, and no barrier to getting through that is counted. Against 15 barriers of small molecules on Ru, Rh, Ir and NiAl, derived from measurements (three are those of functionals that match molecular beams, one of them RPBE), the mean absolute error was 0.41 eV (46% of the mean size) in rev-vdW-DF2, 0.50 (55%) in r²SCAN+rVV10, 0.35 (39%) in optB88-vdW and 0.16 (18%) in RPBE. On average rev-vdW-DF2 put the 7 from the gas 0.56 eV (77%) too low, the 5 splittings on the surface 0.29 eV (31%) too low and the 3 recombinations 0.28 eV (22%) too high. In rev-vdW-DF2, 29 differences between them of over 0.2 eV (0.87 on average) were 58% off, and 86% had the right sign. So rev-vdW-DF2 missed our pass mark (0.2 eV and 25%, with differences under 50% off and 85% right in sign). RPBE met it. Trends between faces are barely tested. No measured case had a halogen, a precursor or a large ligand, or was on Mo or a silicide. That check is of clean faces. Among spectators only two values were checked, water's binding among O on Ru and CO's barrier to burning among O on Rh (with 0.44 of a layer, against the measured 0.5), and the mean absolute error was 0.18 eV (20% of the mean size) in rev-vdW-DF2, 0.33 (37%) in r²SCAN+rVV10, 0.18 (21%) in optB88-vdW and 0.27 (30%) in RPBE. These are too few for a pass."], "members": [{"member": "none", "rev-vdW-DF2": -3.79, "r²SCAN+rVV10": -4.43, "optB88-vdW": -3.72, "RPBE": -1.3}, {"member": "acac*, 3 in the cell, or 1.7 a nm² (acac is acetylacetonate, C5H7O2)", "note": "Its own record lists doubts.", "rev-vdW-DF2": -2.58, "r²SCAN+rVV10": -3.23, "optB88-vdW": -2.64, "RPBE": 0.88}, {"member": "Si*, 8 in the cell, or 4.5 a nm²", "note": "The Rh–O distance is already 2.47 Å in the minimum before this saddle, which is past what counts as a bond. Its own record lists doubts.", "rev-vdW-DF2": -2.96, "r²SCAN+rVV10": -3.44, "optB88-vdW": -2.89, "RPBE": -0.33}, {"member": "Al*, 10 in the cell, or 5.6 a nm²", "note": "Its own record lists doubts.", "rev-vdW-DF2": -3.77, "r²SCAN+rVV10": -4.19, "optB88-vdW": -3.91, "RPBE": -1.69}, {"member": "CH3*, 10 in the cell, or 5.6 a nm²", "note": "Its own record lists doubts.", "rev-vdW-DF2": -2.01, "r²SCAN+rVV10": -2.61, "optB88-vdW": -2.06, "RPBE": 1.48}, {"member": "CO*, 13 in the cell, or 7.3 a nm²", "note": "Its own record lists doubts.", "rev-vdW-DF2": -1.67, "r²SCAN+rVV10": -2.31, "optB88-vdW": -1.74, "RPBE": 1.77}, {"member": "NH*, 14 in the cell, or 7.9 a nm²", "note": "Its own record lists doubts.", "rev-vdW-DF2": -0.58, "r²SCAN+rVV10": -0.95, "optB88-vdW": -0.72, "RPBE": 1.26}, {"member": "O*, 14 in the cell, or 7.9 a nm²", "note": "The reactants are still whole on both sides of this saddle, so it only changes how they're bound. Its own record lists doubts.", "rev-vdW-DF2": -0.83, "r²SCAN+rVV10": -1.4, "optB88-vdW": -1.13, "RPBE": 1.64}, {"member": "B*, 20 in the cell, or 11.2 a nm²", "note": "On the lowest proposed path DFT found no saddle, and its products relaxed straight back to the reactants. The path may rise further, so the barrier is a lower bound for it. Its own record lists doubts.", "r²SCAN+rVV10": -3.1, "optB88-vdW": -2.48, "RPBE": -0.21}, {"member": "H*, 20 in the cell, or 11.2 a nm²", "note": "Its own record lists doubts.", "rev-vdW-DF2": -2.65, "r²SCAN+rVV10": -3.39, "optB88-vdW": -2.45, "RPBE": 0.06}]}]}